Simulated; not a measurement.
{"formula": "Co(NH3)6(SeCN)Cl2", "space_group": "C2/m", "property": "spin–orbit splittings at the band edges", "method": {"name": "r²SCAN with spin–orbit coupling", "program": "dft", "known_error": "In our tests on 11 semiconductors with no atom heavier than tellurium, r²SCAN's split-off energies were typically 5% under the measured ones (in Carrier and Wei, arXiv:cond-mat/0403409), while its gaps are usually too narrow, and its spin splittings have had only one test against measurement (Sakano et al., arXiv:1205.3005)."}, "notes": ["The bands, and so the gap, were made self-consistent with spin–orbit coupling, with no atom moved.", "The crystal has an inversion, which with time reversal keeps every level twofold, so no band's spins are split.", "Coordinates of k are in the reciprocal axes of the conventional cell.", "The remaining notes are on the crystal's structure and ground state.", "In a crystal of molecules, the gap in r²SCAN+rVV10 was typically 35 to 45% narrower than by G₀W₀ in our tests.", "r²SCAN puts the magnetic metals Cr, Fe and Co too low in energy beside many of their compounds, so this crystal's energy above the hull may be too high."], "values": {"r²SCAN_gap_without_the_coupling_eV": 2.99, "r²SCAN_gap_with_the_coupling_eV": 2.96, "valence_top_at": "Γ", "conduction_bottom_at": "zone-boundary point k = (0.5, 0.5, −0.5)", "valence_spin_splitting_meV": 0, "valence_spin_splitting_coefficient_α_eV_Å": 0, "conduction_spin_splitting_meV": 0, "conduction_spin_splitting_coefficient_α_eV_Å": 0}, "structure": {"cell": {"a": 12.822, "b": 7.066, "c": 13.85, "beta": 115.55}, "sites": [["Co", "2a", 0, 0, 0], ["Co", "2d", 0, 0.5, 0.5], ["C", "4i", 0.2291, 0, 0.8058], ["N", "4i", 0.0748, 0, 0.1565], ["N", "4i", 0.1418, 0, 0.8133], ["N", "4i", 0.3979, 0, 0.5707], ["N", "8j", 0.0919, 0.3, 0.5982], ["N", "8j", 0.108, 0.1928, 0.9976], ["H", "4i", 0.0142, 0, 0.1865], ["H", "4i", 0.3115, 0, 0.518], ["H", "8j", 0.0908, 0.3843, 0.3818], ["H", "8j", 0.039, 0.1907, 0.598], ["H", "8j", 0.0962, 0.3183, 0.0282], ["H", "8j", 0.1046, 0.22, 0.9238], ["H", "8j", 0.1317, 0.3454, 0.6761], ["H", "8j", 0.1252, 0.1165, 0.1878], ["H", "8j", 0.1523, 0.2419, 0.5776], ["H", "8j", 0.1911, 0.152, 0.0463], ["Se", "4i", 0.3659, 0, 0.7981], ["Cl", "4i", 0.1239, 0, 0.4206], ["Cl", "4i", 0.3522, 0, 0.1704]], "relaxed_in": "r²SCAN+rVV10", "starting_structure": "a measured one from the Crystallography Open Database"}, "ground_state": {"method": "r²SCAN+rVV10", "program": "dft", "energy_above_hull_meV_per_atom": 3, "magnetic_order": "none"}, "notes_on_the_results": {"notes": ["Without the coupling, neither edge is a threefold level that lies clear of the other bands, so no split-off energy is given."]}, "run_times": {"this_property": ["r²SCAN single point, 2 runs (60 atoms): 6 s (25 k-points) and 10 s (81 k-points) on 16 vCPUs (AMD EPYC).", "r²SCAN single point with band energies, 2 runs (60 atoms, 25 k-points): 11 s (bands at 12 k-points) and 62 s (bands at 55 k-points) on 16 vCPUs (Intel Xeon).", "r²SCAN+SOC single point with band energies (60 atoms, 25 k-points, with a search for the band edges over many further k-points): 44 s on 16 vCPUs (Intel Xeon).", "Together these used 35 vCPU-minutes."]}}